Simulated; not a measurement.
{"formula": "Sc3AsSe2", "space_group": "Immm", "property": "plasma frequency and Fermi velocity", "method": {"name": "r²SCAN", "program": "The DFT code and BoltzTraP2 26.3.1", "known_error": "In our tests on 28 metals, its plasma frequencies missed the measured ones by 13% in the median and were mostly too high, most of all in the magnets Fe and FeSn, at 1.7 and 2.6 times the measured."}, "notes": ["BoltzTraP2 interpolated the bands from 290 irreducible k-points. The sums over the Fermi surface are at 300 K, without spin–orbit coupling. The plasma frequency is Drude's, unscreened. All electrons are taken to have one mean free path λ, which isn't calculated. Correlations that make electrons heavier are left out."], "structure": {"cell": {"a": 3.866, "b": 5.447, "c": 11.658}, "sites": [["Sc", "2a", 0, 0, 0], ["Sc", "4i", 0, 0, 0.3431], ["As", "2d", 0.5, 0, 0.5], ["Se", "4j", 0.5, 0, 0.1691]], "relaxed_in": "r²SCAN", "starting_structure": "a calculated one from the Alexandria database"}, "values": {"plasma_frequency_eV": 4.57, "rms_fermi_velocity_1e5_m_per_s": 5.75, "resistivity_times_mean_free_path_1e-16_ohm_m2": 14.4, "lowest_plasma_frequency_eV": 3.87, "highest_plasma_frequency_eV": 5.2, "resistivity_times_mean_free_path_along_best_axis_1e-16_ohm_m2": 11.8, "resistivity_times_mean_free_path_along_worst_axis_1e-16_ohm_m2": 18.4}, "ground_state": {"method": "r²SCAN", "program": "dft", "energy_above_hull_meV_per_atom": 6, "magnetic_order": "none"}, "notes_on_the_results": {"notes": ["The plasma frequency is 5.20 eV along b, 4.54 along a and 3.87 along c, with a root mean square of 4.57.", "The resistivity times λ is 11.8 × 10⁻¹⁶ Ω m² along b, 14.5 along a and 18.4 along c, with a harmonic mean of 14.4."]}, "run_times": {"this_property": ["r²SCAN single point with band energies (6 atoms, 432 k-points, bands at 110 k-points): 12 s on 4 vCPUs (AMD EPYC).", "r²SCAN single point with band energies, 2 runs (6 atoms, 432 k-points): 7 s (bands at 290 k-points) and 7 s (bands at 320 k-points) on 16 vCPUs (AMD EPYC).", "BoltzTraP2, band interpolation and Boltzmann transport, 2 runs (6 atoms, 6 bands): 5 s (110 irreducible k-points) and 6 s (290 irreducible k-points) on 4 vCPUs (Intel Xeon).", "Together these used 5.3 vCPU-minutes."]}}